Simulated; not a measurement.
{"material": "amorphous SiO₂/largely crystalline HfO₂ with an oxide layer of 75% Zr and 25% Gd", "family": "dipole layers between amorphous silica and largely crystalline hafnia", "design": {"dopant": "Gd", "codopant": "Zr", "share": 75}, "added_cations_1e14_per_cm2": {"Gd": 1.81, "Zr": 5.44}, "method": "Learned potentials made this structure. NEP89 quenched the two films, and PET-MAD relaxed them, and then, with every mass set to 25 u, melted the middle of the stack at 5000 K, held it at 3200 K for 4.5 ps, cooled it to 1400 K in 9 ps and then to 100 K, and relaxed it. r²SCAN in VASP at 420 eV (PAW, Γ point, dipole correction) then relaxed it for up to 12 steps, towards 0.12 eV/Å. Atoms tagged 0 stayed where the potentials put them, and those tagged 2 moved as one body. A threshold shift is the vacuum step of a blank, which is the same stack with a layer of HfO₂, less this stack's. The learned potential is poor for open 4f shells, so it melted Y in place of Gd, and only the DFT relaxation tells the two apart. There Gd is trivalent, with its 4f electrons held in the core, so their levels are left out of the gap. Our DFT code has no PAW file of Eu, Gd or Yb with 4f in the core, so VASP calculated these cells. The undoped ones are our DFT code's.", "check_against_measurements": "This method missed its check: for six elements, differences between mean shifts were 0.32 V off, where 0.25 was allowed and predicting no change gives 0.44. That supports a large change's direction, and not its size. The other quantities are unchecked. Measured with Gd alone, in other stacks: about −0.35 V from a cap of unknown dose, though +0.11 V without the gate's silicon overlayer (Caraveo-Frescas et al., Applied Physics Letters, 2012). No measured shift was compared for Zr.", "limits": "There is no silicon channel, gate metal or fixed charge, and the layer was put at the interface by hand. The potentials have no explicit long-range electrostatics. PET-MAD's energies favour large dipoles more than r²SCAN's do, so it probably exaggerates differences between layers. The slab's free faces can set its gap. The melt's height is fixed by an assumed volume for each oxide, which the added thickness mostly repeats.", "note": "This is one small glass. Its step scatters from glass to glass by 0.6 to 1.2 V, depending on the layer, so only the mean of many is a prediction. A state's shares are of its weight inside VASP's PAW spheres, and another division would give other shares.", "zero_of_the_shifts": "The blank only adds HfO₂ to HfO₂, which should shift nothing, yet its vacuum step lies 0.26 ± 0.05 V from that of the stack with no layer, for an unknown cause. So the zero of these shifts is unsure by about that much, and those from the blank were mostly more negative than the measured ones. This layer's mean shift is negative from the blank and positive from the stack with no layer, so the calculation doesn't show which way it moves a threshold.", "threshold_shift_of_all_cells_V": {"mean": -0.094, "standard_error": 0.072, "cells": 128, "mean_from_the_stack_with_no_layer": 0.171}, "r2SCAN": {"vacuum_step_hafnia_less_silica_eV": -1.135, "slab_gap_eV": 4.254, "highest_filled_state_shares": {"Si": 0.0, "O": 0.93, "Hf": 0.03, "Zr": 0.03, "Gd": 0.01}, "lowest_empty_state_shares": {"Si": 0.0, "O": 0.14, "Hf": 0.82, "Zr": 0.04, "Gd": 0.0}, "threshold_shift_V": -0.777, "largest_force_left_eV_per_angstrom": 1.257, "dopants": {"Gd": {"effective_coordination_number": 5.84, "oxygen_bond_angstrom": 2.293, "share_of_its_oxygens_on_Si": 0.7, "share_of_its_oxygens_on_Hf": 0.4}, "Zr": {"effective_coordination_number": 4.81, "oxygen_bond_angstrom": 2.06, "share_of_its_oxygens_on_Si": 0.41, "share_of_its_oxygens_on_Hf": 0.63}}, "Si_O_Si_bridges": 38, "oxygens_on_one_Si": 20, "O_O_bonds": 0}, "structure_from_the_learned_potentials": {"cell_angstrom": [10.5, 10.5, 29.0], "elements": "Si Si O O O O Si Si O Si Si Si O O Si O O O O O Si Si Si O Si Si O O Si Si O Si O O O O O Si Si O O O O O O O O O O O Si O Si O O O Si O O O Si O O O O O O O O Si Si O O O O O O O O Hf Hf O Hf Hf O O Hf O O Hf Hf O O O Hf O O O O O O O Hf O O Hf Hf Hf Hf O O Hf Hf O O O Hf Hf O O O O O O Hf O O Hf Hf O O O O Hf O O Hf O O O Hf O Hf O O O O Zr O Zr O O O Zr Zr O O Zr O O Zr Gd O Gd O O O", "tags": "01010001011101111101010101100000111011110001101110110101101000011001101012222211222222211221121212121111111222211221222111212212121221111122111111111111111111111111111", "positions_angstrom": [[0.085, 1.847, 6.184], [1.069, 8.187, 9.235], [5.733, 1.923, 8.846], [0.027, 3.334, 12.5], [9.48, 2.924, 5.553], [9.494, 8.159, 6.124], [8.336, 3.964, 6.18], [1.204, 7.978, 15.968], [6.788, 7.422, 5.894], [2.948, 1.848, 10.97], [6.88, 1.825, 9.984], [2.552, 9.638, 11.566], [6.843, 3.628, 5.605], [4.99, 6.442, 12.08], [4.936, 7.826, 11.25], [3.929, 10.102, 16.171], [5.324, 8.441, 14.619], [10.138, 6.22, 12.588], [8.656, 5.58, 6.075], [6.256, 8.642, 11.556], [0.212, 9.227, 6.475], [0.615, 3.391, 10.997], [4.4, 2.756, 8.452], [1.377, 1.987, 10.639], [8.275, 7.118, 6.556], [8.741, 7.522, 9.648], [1.451, 9.009, 10.566], [4.267, 8.167, 5.113], [3.259, 9.254, 5.863], [3.869, 7.798, 8.231], [1.657, 8.867, 5.752], [5.261, 3.991, 5.866], [6.138, 9.689, 16.985], [8.155, 6.557, 10.808], [5.355, 7.672, 18.292], [4.216, 2.88, 5.241], [3.623, 8.489, 11.956], [7.758, 9.6, 17.32], [8.535, 6.213, 12.368], [3.675, 2.988, 9.892], [1.594, 2.156, 5.635], [10.28, 0.24, 5.988], [2.362, 7.375, 8.659], [4.723, 7.777, 9.622], [8.393, 9.844, 12.53], [8.092, 7.309, 8.176], [8.348, 1.647, 9.328], [3.352, 0.309, 10.725], [6.749, 3.151, 10.929], [3.715, 9.208, 7.433], [7.036, 3.447, 12.536], [8.377, 9.056, 10.04], [5.203, 6.975, 5.792], [7.887, 4.789, 12.701], [8.313, 3.641, 7.76], [8.282, 9.744, 15.798], [7.46, 9.652, 11.249], [0.012, 2.103, 7.786], [10.335, 7.208, 9.571], [4.516, 6.73, 7.232], [3.172, 1.799, 5.912], [5.078, 5.465, 5.166], [3.427, 1.845, 7.523], [6.004, 0.552, 14.715], [10.011, 3.63, 9.828], [3.462, 0.288, 5.356], [4.916, 3.97, 7.478], [1.976, 10.189, 12.944], [6.678, 0.507, 10.86], [9.313, 2.744, 8.654], [5.351, 9.776, 15.495], [0.502, 9.185, 8.094], [1.39, 9.531, 16.407], [4.316, 4.361, 22.075], [1.84, 2.606, 23.832], [4.649, 6.11, 23.886], [9.899, 2.603, 23.887], [1.84, 6.108, 23.833], [5.423, 4.564, 18.129], [4.165, 6.798, 14.336], [3.206, 9.607, 22.359], [7.089, 9.609, 23.831], [5.794, 7.856, 23.461], [0.542, 4.353, 23.462], [4.316, 0.858, 22.075], [1.789, 7.858, 21.874], [0.542, 7.854, 23.461], [5.618, 6.041, 20.162], [0.842, 4.526, 15.229], [0.545, 0.854, 23.462], [8.457, 9.606, 22.359], [0.068, 4.342, 18.029], [0.316, 7.175, 17.064], [9.569, 0.855, 22.074], [8.084, 1.461, 14.999], [7.039, 7.854, 21.874], [6.645, 2.921, 15.632], [1.84, 9.606, 23.832], [2.971, 5.339, 13.463], [7.09, 6.109, 23.834], [3.774, 2.961, 16.497], [0.368, 6.302, 19.679], [6.817, 4.345, 19.762], [2.851, 7.817, 18.289], [0.973, 1.81, 17.75], [1.471, 8.067, 19.764], [4.091, 2.794, 18.495], [3.205, 6.11, 22.36], [5.792, 0.857, 23.462], [4.648, 9.607, 23.886], [7.087, 2.606, 23.831], [4.137, 9.464, 18.213], [6.833, 7.867, 19.756], [9.9, 6.104, 23.884], [1.789, 4.357, 21.876], [8.017, 4.164, 18.155], [8.456, 2.604, 22.36], [8.456, 6.105, 22.359], [4.646, 2.61, 23.887], [0.522, 9.77, 19.476], [2.941, 2.78, 20.194], [2.6, 7.293, 15.453], [9.566, 4.353, 22.075], [8.214, 2.547, 20.168], [3.206, 2.609, 22.359], [7.039, 0.856, 21.875], [0.377, 2.606, 19.993], [5.791, 4.358, 23.463], [9.396, 6.09, 17.997], [7.036, 4.358, 21.876], [8.143, 6.156, 19.884], [1.789, 0.859, 21.874], [9.567, 7.856, 22.072], [1.362, 4.454, 19.784], [5.774, 2.446, 19.534], [2.718, 4.465, 18.216], [7.015, 0.749, 19.858], [3.416, 0.89, 18.484], [4.318, 7.859, 22.073], [9.899, 9.604, 23.886], [1.649, 0.919, 19.642], [2.882, 6.055, 20.284], [4.142, 6.149, 18.739], [2.973, 9.562, 20.204], [8.118, 8.229, 18.1], [5.171, 5.681, 15.535], [3.457, 2.399, 12.383], [1.675, 3.269, 16.458], [5.654, 9.804, 19.576], [9.496, 2.556, 18.303], [8.057, 9.545, 20.358], [8.103, 0.528, 18.099], [7.987, 7.281, 13.447], [0.946, 4.925, 13.298], [8.996, 8.833, 14.114], [8.23, 5.98, 16.374], [1.755, 4.56, 11.197], [1.247, 0.174, 14.744], [9.859, 0.456, 14.358], [9.245, 2.361, 16.316], [6.71, 4.729, 16.393], [4.528, 2.277, 14.552], [0.338, 8.258, 14.561], [3.977, 4.525, 11.726], [2.092, 1.948, 14.943], [7.827, 2.246, 13.23], [5.553, 3.697, 13.155]]}, "structure_after_r2SCAN": {"cell_angstrom": [10.5, 10.5, 29.0], "elements": "Si Si O O O O Si Si O Si Si Si O O Si O O O O O Si Si Si O Si Si O O Si Si O Si O O O O O Si Si O O O O O O O O O O O Si O Si O O O Si O O O Si O O O O O O O O Si Si O O O O O O O O Hf Hf O Hf Hf O O Hf O O Hf Hf O O O Hf O O O O O O O Hf O O Hf Hf Hf Hf O O Hf Hf O O O Hf Hf O O O O O O Hf O O Hf Hf O O O O Hf O O Hf O O O Hf O Hf O O O O Zr O Zr O O O Zr Zr O O Zr O O Zr Gd O Gd O O O", "tags": "01010001011101111101010101100000111011110001101110110101101000011001101012222211222222211221121212121111111222211221222111212212121221111122111111111111111111111111111", "positions_angstrom": [[0.085, 1.847, 6.184], [1.049, 8.175, 9.222], [5.733, 1.923, 8.846], [-0.112, 3.557, 12.434], [9.48, 2.924, 5.553], [9.494, 8.159, 6.124], [8.336, 3.964, 6.18], [1.26, 8.064, 16.297], [6.788, 7.422, 5.894], [2.814, 1.983, 10.92], [6.908, 1.888, 9.97], [2.414, 9.748, 11.535], [6.843, 3.628, 5.605], [4.886, 6.614, 12.091], [4.891, 8.0, 11.259], [3.601, 10.916, 15.072], [4.945, 8.633, 14.443], [10.002, 6.502, 12.748], [8.656, 5.58, 6.075], [6.206, 8.808, 11.592], [0.212, 9.227, 6.475], [0.516, 3.57, 10.947], [4.4, 2.756, 8.452], [1.254, 2.152, 10.593], [8.275, 7.118, 6.556], [8.699, 7.582, 9.657], [1.397, 9.028, 10.529], [4.267, 8.167, 5.113], [3.259, 9.254, 5.863], [3.869, 7.798, 8.231], [1.657, 8.867, 5.752], [5.261, 3.991, 5.866], [5.474, 9.94, 16.677], [8.1, 6.683, 10.86], [4.878, 7.786, 18.125], [4.216, 2.88, 5.241], [3.554, 8.666, 11.912], [7.116, 9.777, 17.052], [8.399, 6.406, 12.448], [3.626, 3.05, 9.853], [1.594, 2.156, 5.635], [10.28, 0.24, 5.988], [2.362, 7.375, 8.659], [4.709, 7.874, 9.629], [8.527, 9.838, 12.499], [8.092, 7.309, 8.176], [8.36, 1.63, 9.3], [3.202, 0.441, 10.714], [6.873, 3.278, 10.82], [3.715, 9.208, 7.433], [7.01, 3.579, 12.442], [8.289, 9.124, 9.988], [5.203, 6.975, 5.792], [7.795, 4.95, 12.742], [8.313, 3.641, 7.76], [7.823, 9.833, 15.603], [7.484, 9.74, 11.277], [0.012, 2.103, 7.786], [10.291, 7.234, 9.582], [4.516, 6.73, 7.232], [3.172, 1.799, 5.912], [5.078, 5.465, 5.166], [3.427, 1.845, 7.523], [5.986, 0.72, 14.38], [9.928, 3.745, 9.768], [3.462, 0.288, 5.356], [4.916, 3.97, 7.478], [1.695, 10.254, 12.862], [6.745, 0.649, 10.97], [9.313, 2.744, 8.654], [5.026, 10.095, 15.042], [0.502, 9.185, 8.094], [1.874, 9.59, 16.644], [3.912, 4.432, 21.888], [1.435, 2.677, 23.645], [4.244, 6.182, 23.699], [9.494, 2.675, 23.7], [1.435, 6.18, 23.646], [5.109, 4.628, 17.9], [3.985, 6.883, 14.29], [2.801, 9.679, 22.172], [6.684, 9.681, 23.644], [5.389, 7.928, 23.274], [0.138, 4.424, 23.275], [3.912, 0.93, 21.888], [1.384, 7.93, 21.687], [0.137, 7.926, 23.274], [5.254, 6.106, 19.954], [0.543, 4.88, 15.221], [0.14, 0.925, 23.275], [8.052, 9.678, 22.172], [-0.253, 4.415, 17.937], [0.097, 7.502, 17.363], [9.164, 0.927, 21.887], [7.969, 1.535, 14.87], [6.634, 7.926, 21.687], [6.457, 2.977, 15.52], [1.435, 9.677, 23.645], [2.849, 5.445, 13.409], [6.686, 6.181, 23.647], [3.335, 3.044, 16.302], [-0.026, 6.281, 19.688], [6.424, 4.408, 19.573], [2.428, 7.743, 18.176], [0.644, 1.843, 17.648], [0.991, 8.073, 19.559], [3.717, 2.874, 18.272], [2.8, 6.182, 22.173], [5.387, 0.928, 23.275], [4.243, 9.678, 23.699], [6.682, 2.677, 23.644], [3.628, 9.488, 18.135], [6.404, 8.004, 19.557], [9.495, 6.176, 23.697], [1.384, 4.429, 21.689], [7.715, 4.256, 18.06], [8.051, 2.675, 22.173], [8.051, 6.176, 22.172], [4.241, 2.682, 23.7], [0.135, 9.847, 19.395], [2.572, 2.815, 20.003], [2.513, 7.217, 15.62], [9.162, 4.424, 21.888], [7.823, 2.599, 20.004], [2.801, 2.681, 22.172], [6.634, 0.928, 21.688], [0.003, 2.665, 19.859], [5.386, 4.43, 23.276], [9.109, 6.129, 17.978], [6.631, 4.43, 21.689], [7.77, 6.299, 19.671], [1.384, 0.931, 21.688], [9.162, 7.927, 21.885], [1.046, 4.482, 19.643], [5.384, 2.555, 19.359], [2.37, 4.528, 18.062], [6.599, 0.837, 19.68], [3.129, 0.968, 18.248], [3.913, 7.93, 21.886], [9.494, 9.676, 23.699], [1.295, 0.982, 19.449], [2.525, 6.07, 20.118], [3.783, 6.168, 18.561], [2.601, 9.592, 19.942], [7.471, 8.43, 17.851], [5.149, 5.756, 15.286], [3.26, 2.585, 12.323], [1.21, 3.354, 16.249], [5.261, 9.877, 19.409], [9.157, 2.615, 18.203], [7.668, 9.652, 20.168], [7.508, 0.708, 17.814], [7.796, 7.442, 13.523], [0.808, 5.106, 13.282], [8.991, 8.917, 14.2], [8.124, 6.048, 16.285], [1.642, 4.742, 11.127], [1.273, 0.221, 14.753], [9.76, 0.422, 14.524], [9.078, 2.562, 16.181], [6.586, 4.777, 16.246], [4.288, 2.39, 14.396], [0.354, 8.497, 14.951], [3.9, 4.702, 11.603], [1.497, 2.168, 14.711], [7.825, 2.396, 13.158], [5.477, 3.751, 12.941]]}, "run_times": ["melt and quench of 2 cells with the learned potential PET-MAD, 64 runs (167 atoms): 2,199 to 8,080 s each on 4 vCPUs (AMD EPYC, Intel Xeon).", "r²SCAN relaxation in VASP, 128 runs (167 atoms): 835 to 5,429 s each on 16 vCPUs (AMD EPYC, Intel Xeon).", "HSE06 single point in VASP, 4 runs (167 atoms): 1,705 to 3,071 s each on 16 vCPUs (AMD EPYC, Intel Xeon)."]}